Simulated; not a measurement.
{"formula": "Au5GaSn", "space_group": "P4/mmm", "property": "band gap", "method": {"name": "HSE06, without phonons or spin–orbit coupling", "program": "dft", "known_error": "In our tests HSE06 closed several narrow gaps, of up to 0.3 eV, and an optical one of 0.75 eV. A zero can also be false where the real crystal has a lower symmetry."}, "structure": {"cell": {"a": 4.218, "c": 7.496}, "sites": [["Au", "1a", 0, 0, 0], ["Au", "4i", 0, 0.5, 0.291], ["Ga", "1d", 0.5, 0.5, 0.5], ["Sn", "1c", 0.5, 0.5, 0]], "relaxed_in": "r²SCAN", "starting_structure": "a calculated one from the Alexandria database"}, "values": {"band_gap_eV": 0.0, "band_gap_with_spin_orbit_eV": null}, "ground_state": {"method": "r²SCAN", "program": "dft", "energy_above_hull_meV_per_atom": 91, "band_gap_eV": 0.0, "band_gap_with_spin_orbit_eV": 0.0, "magnetic_order": "none"}, "notes_on_the_results": {"notes": ["HSE06 with spin–orbit coupling wasn't run, since so plain a metal would have no gap with it either."]}, "run_times": {"this_property": ["HSE06 single point with band energies (7 atoms, 128 k-points, bands at 6 k-points): 20 s on 16 vCPUs (AMD EPYC)."]}}